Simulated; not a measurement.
{"formula": "SrGa2O4", "space_group": "P2_1/c", "property": "band gap under pressure", "method": {"name": "r²SCAN, from cells of slightly less and more volume with the shape and atoms relaxed, at 0 K", "program": "dft", "known_error": "In our tests of r²SCAN on nine mostly stiff crystals without moments, the gap's dE/d ln V was on average 1.0 eV from the measured one and its dE/dP 7 meV per GPa, though a soft crystal's error per GPa can be many times that."}, "notes": ["The remaining notes are on the crystal's structure and ground state.", "The gap in r²SCAN is typically 20 to 30% too narrow, by our tests."], "values": {"gap_slope_with_pressure_meV_per_GPa": 27.9, "gap_slope_with_log_volume_eV": -2.47, "least_direct_gap_slope_with_log_volume_eV": -2.47, "hydrostatic_bulk_modulus_GPa": 88.7}, "structure": {"cell": {"a": 8.119, "b": 10.752, "c": 12.002, "beta": 131.05}, "sites": [["Sr", "4e", 0.2035, 0.1532, 0.1994], ["Sr", "4e", 0.2208, 0.6089, 0.2256], ["Ga", "4e", 0.1683, 0.1144, 0.905], ["Ga", "4e", 0.2585, 0.6142, 0.9296], ["Ga", "4e", 0.3486, 0.1371, 0.5677], ["Ga", "4e", 0.4025, 0.6348, 0.593], ["O", "4e", 0.0829, 0.5353, 0.7498], ["O", "4e", 0.1056, 0.2413, 0.4542], ["O", "4e", 0.1852, 0.7164, 0.4163], ["O", "4e", 0.2449, 0.5197, 0.0524], ["O", "4e", 0.3165, 0.0266, 0.0794], ["O", "4e", 0.3144, 0.1165, 0.8355], ["O", "4e", 0.4524, 0.135, 0.472], ["O", "4e", 0.4637, 0.7176, 0.7516]], "relaxed_in": "r²SCAN", "starting_structure": "a calculated one from the Materials Project"}, "ground_state": {"method": "r²SCAN", "program": "dft", "energy_above_hull_meV_per_atom": 0, "band_gap_eV": 3.42, "magnetic_order": "none"}, "notes_on_the_results": {"notes": ["With 2% less and more volume (steps of 0.02 in ln V), and the shape and atoms relaxed, the pressure changes by +1.85 and −1.70 GPa, which is a bulk modulus of 88.7 GPa. Each 1% of volume changes a by 0.48%, b by 0.22% and c by 0.32%, and the angles too.", "The r²SCAN gap changes by +49 meV when squeezed and by −50 meV when stretched, so dE/d ln V is −2.47 eV and dE/dP is 27.9 meV per GPa.", "The gap stays direct, so the least direct gap has nearly the same slope."]}, "run_times": {"this_property": ["r²SCAN relaxation in a fixed cell, 7 runs (56 atoms, 54 k-points): from 53 s (3 steps) to 1.7 min (5 steps) on 16 vCPUs (AMD EPYC), summing to 8.8 min.", "r²SCAN single point with band energies, 3 runs (56 atoms, 16 k-points): from 20 s (bands at 21 k-points) to 46 s (bands at 56 k-points) on 16 vCPUs (AMD EPYC), summing to 94 s.", "Together these used 2.8 vCPU-hours."]}}